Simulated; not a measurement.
{"formula": "LaGaO3", "space_group": "R-3c", "property": "core-level binding energy in X-ray photoemission", "of": {"line": "Ga 2p3/2"}, "method": {"name": "HSE06 without the valence electrons' spin–orbit coupling, with a core electron taken out of one atom in a supercell of 80 atoms, and the valence electrons relaxed (ΔSCF)", "program": "dft", "known_error": "In our tests without moments, this calculation in HSE06 put 15 measured lines of elements past Ti too low by 0.4 to 2.8 eV, so only differences between one element's crystals should be set against measurements."}, "notes": ["The hole leaves the supercell charged. The DFT code adds 0.46 eV for its periodic images, with the electrons' permittivity of 4.5 to 4.7 that it gives in r²SCAN.", "Counted from the valence band's top, an energy tells as much of that top as of the atom's charge, and a spectrum that is counted from the Fermi level would lie higher.", "The energies are the calculation's own, with no measured line to set their scale. In the supercell, the DFT code's search for a lower state of the electrons was off. Satellites, vibrations and surfaces are left out.", "The remaining notes are on the crystal's structure and ground state.", "The gap in r²SCAN is typically 20 to 30% too narrow, by our tests."], "structure": {"cell": {"a": 5.531, "c": 13.351}, "sites": [["La", "6a", 0, 0, 0.25], ["Ga", "6b", 0, 0, 0], ["O", "18e", 0.4389, 0, 0.25]], "relaxed_in": "r²SCAN", "starting_structure": "a calculated one from the Materials Project"}, "values": {"binding_energy_from_the_valence_band_top_eV": 1111.59, "counted_from": "the valence band's top"}, "ground_state": {"method": "r²SCAN", "program": "dft", "energy_above_hull_meV_per_atom": 0, "magnetic_order": "none"}, "notes_on_the_results": {"notes": ["The same calculation in plain r²SCAN gives 1117.77 eV. Part of that difference is the core's own, and alike in all of the element's crystals."]}, "run_times": {"this_property": ["HSE06 single point (10 atoms, 72 k-points): 12 s on 16 vCPUs (AMD EPYC).", "r²SCAN DFPT permittivity and Born charges with their ground state (10 atoms, 80 k-points, 80-point k-mesh for the density and further k-points of its own for the field's response): 11 s on 4 vCPUs (AMD EPYC 9R45).", "pydefect, image-charge correction: 1 s on 4 vCPUs (AMD EPYC).", "HSE06 ΔSCF core-level binding energy from a ground state and a spin-polarised core-hole run (80 atoms, 9 k-points): 36 min on 16 vCPUs (AMD EPYC).", "r²SCAN single point (10 atoms, 72 k-points): 6 s on 4 vCPUs (AMD EPYC).", "r²SCAN ΔSCF core-level binding energy from a ground state and a spin-polarised core-hole run (80 atoms, 9 k-points): 48 s on 16 vCPUs (AMD EPYC).", "Together these used 9.8 vCPU-hours."]}}